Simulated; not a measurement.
{"formula": "RbBe2(BO3)F2", "space_group": "R-3c", "property": "large polarons", "method": {"name": "r²SCAN, by Fröhlich's model and Feynman's solution of it, from the band masses, the Born charges and the vibrations at Γ", "program": "dft", "known_error": "In our tests on six simple semiconductors and halides, the electrons' coupling lay within 20% of the value that follows from measurements in five (listed by Devreese, arXiv:cond-mat/0004497) and was half of it in CuCl (whose measured phonon we took from memory), and holes, edges of d or f bands and compounds of Pb, Bi or Po weren't tested."}, "notes": ["Masses are in electron masses, at the polar phonons' energy from each band edge, and α is the Fröhlich coupling. The model leaves out short-range forces, which can trap a carrier whatever its α.", "The remaining notes are on the crystal's structure and ground state.", "The gap in r²SCAN is typically 20 to 30% too narrow, by our tests."], "values": {"electron_frohlich_coupling": 3.42, "electron_polaron_binding_meV": 196, "electron_polaron_mass_m_e": 1.2, "hole_frohlich_coupling": null, "hole_polaron_binding_meV": null, "hole_polaron_mass_m_e": null, "mean_longitudinal_polar_phonon_meV": 54}, "structure": {"cell": {"a": 4.442, "c": 39.535}, "sites": [["Rb", "6b", 0, 0, 0], ["Be", "12c", 0, 0, 0.0976], ["B", "6a", 0, 0, 0.25], ["O", "18e", 0.3087, 0, 0.25], ["F", "12c", 0, 0, 0.1362]], "relaxed_in": "r²SCAN", "starting_structure": "a calculated one from the Open Quantum Materials Database"}, "ground_state": {"method": "r²SCAN", "program": "dft", "energy_above_hull_meV_per_atom": 0, "magnetic_order": "none"}, "notes_on_the_results": {"notes": ["ε∞ is 2.16 and ε₀ is 4.84, and 1/ε∞ − 1/ε₀, as a mean over directions, is 0.257. The longitudinal polar modes that screen most lie between 13 and 172 meV. One mean stands for them only roughly.", "Electrons, at Γ: the conductivity mass is 0.56, and α uses ⟨√m⟩² = 0.55. Summed over the polar modes, α is 3.42, and with a mean phonon of 54 meV the length √(ħ/2mω) is 11.2 Å. The polaron is bound by 196 meV, and its mass is 1.2.", "Holes, at Γ: by our interpolation, one of their bands is flat, or curves the other way, in some direction, so no mass is given, and the model isn't applied.", "Each band within 0.12 eV of an edge is calculated out to 0.4 Å⁻¹ from it, and interpolated smoothly between the calculated directions. The conductivity mass is from the carriers' mean squared speed in those bands, by Boltzmann's weights. Their kT is set to two fifths of the phonons' energy, so that a parabolic band's current would be carried at that energy.", "For the coupling and the range of masses, a band is taken as a parabola in each direction, which understates α and the polaron's mass where it flattens further out. Where it doesn't reach the phonons' energy, the parabola is fitted where it comes nearest to that, and is rough. In the coupling, a split-off band counts by its Boltzmann factor at 300 K, or is left out if it's over 0.04 eV away and flat in some direction. A polaron's mass is the conductivity mass times the factor that Feynman's whole solution gives for the ellipsoid that best fits its band."]}, "run_times": {"this_property": ["r²SCAN DFPT Γ-point phonons, permittivity and Born charges with their ground state (18 atoms, 49 k-points, further k-points of its own for the field's response): 20 s on 16 vCPUs (Intel Xeon).", "r²SCAN single point with band energies (18 atoms, 49 k-points, bands at 56 k-points): 9 s on 16 vCPUs (Intel Xeon).", "r²SCAN single point with band energies (18 atoms, 49 k-points, bands at 169 k-points): 17 s on 4 vCPUs (Intel Xeon).", "Together these used 8.9 vCPU-minutes."]}}